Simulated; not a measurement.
{"title": "Selective deposition: binding and first reactions of MeSO₃H [methanesulfonic acid] on bare W(110)", "notation": "A star marks what is bound to the surface.", "series": [{"series": "Selective deposition: MeSO₃H [methanesulfonic acid] on each surface", "what_changes": "the surface"}, {"series": "Selective deposition: each inhibitor on bare W(110)", "what_changes": "the inhibitor"}], "method": {"slab": "The slab was cut from the bulk crystal, with 4 atomic layers. The lowest 2 are held at the bulk's places. For this record DFT relaxed all but the 32 held atoms of the slab's 64 (W₆₄), in a periodic cell of 10.95 by 10.95 Å at 109° (1.13 nm²) that is 25 Å high.", "dft": "Plane-wave PAW DFT, with a cutoff of 540 eV (around which the plane waves fade out), a 3×3 mesh of k-points centred on Γ, Gaussian smearing of 0.2 eV and a dipole correction. Each gas is one molecule in a box, at the same cutoff. Structures were converged on r²SCAN+rVV10's own forces, to 0.03 eV/Å unless a doubt says otherwise, by our optimiser, in which a learned potential only chooses the next point. Each energy is then a single point with a search for lower electronic states, magnetic ones included. The values in optB88-vdW, rev-vdW-DF2 and RPBE are such single points on r²SCAN+rVV10's structures, and not those methods' own minima or saddles. RPBE has no dispersion term, so can put a state that dispersion binds, as it does a large adsorbed molecule, far too high.", "search_for_poses": "Poses of the whole molecule were proposed by the learned potential PET-MAD-S 1.6.0 and another learned potential, from 240 starts and by brief heating. DFT relaxed 7 of the lowest. The bound state is the lowest that stayed whole, of those and of the reactions' own starts, and a lower one may exist.", "search_for_reactions": "The sorts of reaction were chosen by rule, from the molecule's groups and the face's sites. Each was searched with the potential PET-MAD (PET-MAD-S 1.6, learned from r²SCAN without spin), with D3(BJ) added, from many docked starts at a few sites of each kind and from the lowest poses, by climbing from half-made bonds and by driving them. DFT followed the likeliest paths of the likeliest sorts, going by their tops and by how firmly their products are held. A product is its own path's, and a lower one may lie at another site. A saddle has a negative curvature in DFT, and was followed down on both sides. No barrier was searched for between the gas, the bound state and a path's own start. A lower path, or another reaction altogether, may exist.", "warnings": "The optimiser's points go through the program's interface for dynamics, which can warn of a trajectory's energy whenever the search jumps to an unrelated structure. A real change of electronic state at a given structure shows against its single point, and is then listed as a doubt.", "states": "All of these are r²SCAN+rVV10's, unless a key names another method. An atom's number is its place in the cell, and a bonded neighbour is any atom within about 1.3 times the sum of the covalent radii, which at a saddle can be a mere contact. Energies count from the surface before the step, with any arriving gas far away. An imaginary wavenumber is from DFT's curvature along a direction that the optimiser's model gave, so its size is a lower limit. Where a molecule has no bound empty level, its LUMO is a state of its box. A d band's centre is taken from 10 eV below the Fermi level to 5 eV above. The dipole is the whole cell's, and is positive where its positive end is on top. Positions are those of the molecule and the atoms that hold it, with the vacuum along +z."}, "known_errors": ["This method's transition states missed our check against measurements: r²SCAN+rVV10 put 18 of 19, mostly of small molecules on silicon and metals, lower against the gas than experiments do, and was off by 0.38 eV on average (76% of their mean size, or 3.7 decades in a rate at 250 °C), and rev-vdW-DF2 by 0.30 eV (59%). A second check judged r²SCAN+rVV10's mean errors by pass marks that we fixed beforehand. Its measurements are mostly of small molecules, and its desorptions mostly of weakly bound ones, near 200 K. The 55 free-energy barriers to desorption from metals were 22% off, mostly too high, which passes, but is no better than guessing one value for all (rev-vdW-DF2 was 30% off, mostly too low, and misses). Without Au and Ag r²SCAN+rVV10's error is 32%, which would miss. The 31 on bare oxides and graphite were 18% off, which passes (rev-vdW-DF2 was 29% off, and misses). The 20 prefactors of desorption were 1.5 decades off, mostly too high, which only just passes, but is no better than guessing one value for all. The 16 free-energy barriers to a first reaction on metals were 26% off, mostly too low, which misses (rev-vdW-DF2 was 26% off, mostly too low, and misses). The 14 free-energy barriers to a layer's decomposition on metals were 51% off, mostly too high, which misses, and is no better than guessing one value for all (rev-vdW-DF2 was 50% off, and misses). The worst was four times too high, in a perfect layer that left its fragments no free site, and 3 more layers gave no value. The 10 chances that a precursor reacts at a collision were 4.2 decades off, too high in 8, which misses, and is no better than guessing one value for all (rev-vdW-DF2 was 4.0 decades off, too high in 8, and misses). About half of those references are our estimates from the dose that saturates a face, whereas the calculation is for its best site. The 12 chances that H₂ or CH₄ reacts at a collision with a metal were 1.6 decades off, too high in 12, which passes (rev-vdW-DF2 was 1.0 decades off, too high in 10, and passes). The 43 full layers' densities were 27% off, which misses. On metals the outcome was right for 42 of 43 molecules that react on heating, and 18 of 27 that leave whole, which misses. Another 5 of its slowest cases hadn't ended. No rate was checked for a precursor of Mo, Ru or Hf, on a native oxide, or for any precursor on a layer.", "In r²SCAN+rVV10, 39 bound states moved by 0.02 eV on average (1% of the binding), and by 0.2 eV at most. The tops of 34 fastest reactions moved by 0.11 eV (11% of the barrier): four were lower by 0.1 to 0.5 eV, and three were higher, the worst by 0.8 and 1.2 eV. Once a slower reaction's top fell by 0.5 eV, which made it the fastest. Both searches share their potentials and their rules for sites, so they can miss the same path.", "Outside the rates, energies are electronic ones, extrapolated to no smearing, with no zero-point, thermal or entropy terms and no spin–orbit coupling. They hold for this slab and coverage, and the slab's size wasn't varied for this case.", "The face is one ideal slab, without steps, defects or impurities other than any that its description names, and it carries one such molecule in each cell.", "These are calculated steps on ideal slabs, and no forecast of whether or where a film grows, even where the methods agree. A rule that we built on such steps called 22 of 50 published cases of selective deposition rightly (44%), where always saying “no selectivity” gets 25."], "doubts": ["Some of these results are doubtful; see the notes after them."], "binding": {"value": {"quantity": "adsorption energy, which is negative where it binds. With its sign turned it's the barrier to desorption, if none lies in the way of adsorption", "eV": {"r²SCAN+rVV10": -1.2, "optB88-vdW": -1.05, "rev-vdW-DF2": -1.01, "RPBE": -0.18}, "agreement": "The slab's 3 methods with dispersion agree on the sign, and span 0.19 eV, or 16% of r²SCAN+rVV10's value. RPBE, without dispersion, has the same sign as r²SCAN+rVV10."}, "relaxed_poses_above_the_lowest_in_r²SCAN+rVV10_eV": "0.00 (it reacted), 0.42 (it reacted), 0.42 (it reacted), 0.42 (it reacted), 2.29, 2.30, 2.30. These are the relaxations' own energies, before any search for a lower magnetic state.", "held_by": "1 bond between its O and the face's W", "shortest_distances_Å": {"its O to the face's W": 2.15}, "its_most_stretched_bond": "O–H, by 7%", "states": {"the surface alone": {"bonded_neighbours_Å": {"W60": "10 W at 2.68 to 3.16", "W64": "10 W at 2.68 to 3.16"}, "bader_charges_e": {"W60": -0.06, "W64": -0.06}, "work_function_eV": 4.99, "d_band_centres_from_the_fermi_level_eV": {"W60": -0.2, "W64": -0.2}, "dipole_e_Å": 0.06}, "the free molecule": {"bonded_neighbours_Å": {"S66": "O67 1.42, O68 1.43, O69 1.61, C65 1.77", "O68": "S66 1.43", "H73": "O69 0.97"}, "bader_charges_e": {"S66": 3.29, "O68": -1.38, "H73": 0.62}, "homo_lumo_gap_eV": {"r²SCAN+rVV10": 7.47}}, "the bound molecule": {"bonded_neighbours_Å": {"W60": "O68 2.15, 10 W at 2.76 to 3.20", "W64": "10 W at 2.65 to 3.20", "S66": "O67 1.42, O68 1.48, O69 1.55, C65 1.76", "O68": "S66 1.48, W60 2.15", "H73": "O69 1.03"}, "bader_charges_e": {"W60": 0.28, "W64": -0.08, "S66": 3.29, "O68": -1.41, "H73": 0.51, "sum over the atoms from the gas": -0.16}, "work_function_eV": 4.7, "dipole_e_Å": 0.24}}, "vibrations": {"method": "r²SCAN+rVV10, harmonic, with imaginary wavenumbers written as negative", "moving_atoms": "CH4O3S", "zero_point_energy_less_the_reactants_eV": -0.05, "wavenumbers_per_cm": [3160, 3113, 2995, 2401, 1436, 1427, 1372, 1332, 1091, 1040, 981, 961, 885, 752, 664, 521, 493, 434, 323, 307, 230, 177, 115, 87, 60, 45, 32]}, "positions_Å": "W60 10.04 2.58 12.79; W64 12.79 2.60 12.62; C65 9.63 4.64 16.41; S66 10.52 3.15 16.14; O67 10.52 2.35 17.31; O68 9.94 2.51 14.93; O69 11.96 3.61 15.82; H70 10.05 5.12 17.28; H71 8.58 4.37 16.57; H72 9.73 5.27 15.52; H73 12.09 3.77 14.80"}, "reactions": [{"sort": "scission of its O–H bond", "equation": "MeSO₃H → O₃SMe* + H*, by O–H scission", "reacting_bonds": {"where_the_path's_search_began": "with the molecule's H brought to a W atom bonded to ten W, and its O to a W atom bonded to ten W", "bonds_to_break": ["O69–H73"], "pairs_that_the_search_drew_together": ["H73–W61", "O68–W49"]}, "outcome": "No barrier was found along this path. DFT followed it downhill to the reacted state. It starts 0.39 eV below the reactants apart, with the gas's nearest atom 3.6 Å from one of the surface's. The product has a lower form, which a learned potential found and DFT relaxed, and the way to it wasn't calculated. The reaction energy is that form's.", "values": [{"quantity": "reaction energy with all the products on the surface, from the reactants apart", "eV": {"r²SCAN+rVV10": -3.18, "optB88-vdW": -2.82, "rev-vdW-DF2": -2.77, "RPBE": -1.62}, "agreement": "The slab's 3 methods with dispersion agree on the sign, and span 0.41 eV, or 13% of r²SCAN+rVV10's value. RPBE, without dispersion, has the same sign as r²SCAN+rVV10."}], "states": [{"state": "the path's start", "is": "no minimum, but the point from which DFT's free relaxation began, as the potential's search placed it", "energy_eV": -0.39, "lengths_Å": {"O69–H73": 0.97, "H73–W61": 3.57, "O68–W49": 3.76}}, {"state": "the path's end", "is": "a minimum", "energy_eV": -3.08, "lengths_Å": {"O69–H73": 3.34, "H73–W61": 1.88, "O68–W49": 2.1}, "bonded_neighbours_Å": {"W49": "O68 2.10, 10 W at 2.71 to 3.21", "W61": "H73 1.88, 10 W at 2.68 to 3.26", "O68": "S66 1.50, W49 2.10", "O69": "S66 1.42", "H73": "W61 1.88, W62 1.89"}, "bader_charges_e": {"W49": 0.33, "W61": 0.17, "O68": -1.38, "O69": -1.36, "H73": -0.46, "sum over the atoms from the gas": -1.18}, "work_function_eV": 4.68, "dipole_e_Å": 0.25, "other_bonds_since_the_reactants": "W50–O67 and W62–H73 formed"}, {"state": "the settled product", "bonded_neighbours_Å": {"W49": "O68 2.15, 10 W at 2.70 to 3.21", "W61": "10 W at 2.66 to 3.22", "O68": "S66 1.49, W49 2.15", "O69": "S66 1.42", "H73": "W62 1.91, W58 2.03, W63 2.05"}, "bader_charges_e": {"W49": 0.27, "W61": -0.04, "O68": -1.39, "O69": -1.35, "H73": -0.51}, "work_function_eV": 4.43, "dipole_e_Å": 0.41}], "positions_Å": {"the settled product": "W49 3.65 5.11 12.73; W50 2.73 7.80 12.68; W54 5.50 7.74 12.69; W58 -2.77 7.75 12.66; W61 0.90 5.15 12.62; W62 0.04 7.73 12.65; W63 2.73 0.00 12.65; C65 5.42 6.56 16.38; S66 3.87 6.65 15.56; O67 4.07 7.74 14.49; O68 3.68 5.35 14.86; O69 2.83 6.99 16.48; H70 5.60 7.52 16.85; H71 6.19 6.33 15.64; H72 5.34 5.77 17.13; H73 -1.27 8.62 13.73"}}, {"sort": "scission of one of its C–H bonds", "equation": "MeSO₃H → CH₃O₃S* + H*, by C–H scission", "reacting_bonds": {"where_the_path's_search_began": "at a C bonded to three H and one S, with the molecule's H brought to a W atom bonded to ten W, and its C to a W atom bonded to ten W", "bonds_to_break": ["C65–H72"], "pairs_that_the_search_drew_together": ["H72–W62", "C65–W57"]}, "outcome": "One saddle was found on the path. The product has a lower form, which a learned potential found and DFT relaxed, and the way to it wasn't calculated. The reaction energy is that form's.", "doubts": ["Some of these results are doubtful; see the notes after them."], "values": [{"quantity": "barrier, from the bound molecule to the highest saddle", "eV": {"r²SCAN+rVV10": 0.57, "optB88-vdW": 0.68, "rev-vdW-DF2": 0.59, "RPBE": 0.84}, "agreement": "The slab's 3 methods with dispersion span 0.11 eV, or 19% of r²SCAN+rVV10's value."}, {"quantity": "energy of the highest saddle, from the reactants apart", "eV": {"r²SCAN+rVV10": -0.63, "optB88-vdW": -0.36, "rev-vdW-DF2": -0.42, "RPBE": 0.66}, "agreement": "The slab's 3 methods with dispersion agree on the sign, and span 0.27 eV, or 43% of r²SCAN+rVV10's value. RPBE, without dispersion, has the opposite sign to r²SCAN+rVV10."}, {"quantity": "reaction energy with all the products on the surface, from the reactants apart", "eV": {"r²SCAN+rVV10": -2.25, "optB88-vdW": -1.82, "rev-vdW-DF2": -1.85, "RPBE": -0.6}, "agreement": "The slab's 3 methods with dispersion agree on the sign, and span 0.43 eV, or 19% of r²SCAN+rVV10's value. RPBE, without dispersion, has the same sign as r²SCAN+rVV10."}], "states": [{"state": "the saddle", "is": "a saddle", "energy_eV": -0.63, "lengths_Å": {"C65–H72": 1.4, "H72–W62": 2.84, "C65–W57": 2.49}, "imaginary_wavenumber_per_cm": 1129, "bonded_neighbours_Å": {"W57": "H72 1.87, C65 2.49, 10 W at 2.72 to 3.23", "W62": "10 W at 2.66 to 3.14", "C65": "H70 1.09, H71 1.09, H72 1.40, S66 1.75, W57 2.49", "H72": "C65 1.40, W57 1.87"}, "bader_charges_e": {"W57": 0.17, "W62": -0.03, "C65": -0.37, "H72": -0.08, "sum over the atoms from the gas": -0.49}, "work_function_eV": 5.09, "dipole_e_Å": -0.01, "other_bonds_since_the_reactants": "W60–O68 formed"}, {"state": "the settled product", "bonded_neighbours_Å": {"W57": "H72 2.05, C65 2.30, 10 W at 2.74 to 3.20", "W62": "H72 1.97, 10 W at 2.68 to 3.19", "C65": "H70 1.09, H71 1.09, S66 1.70, W57 2.30", "H72": "W61 1.89, W62 1.97, W57 2.05"}, "bader_charges_e": {"W57": 0.36, "W62": 0.08, "C65": -0.4, "H72": -0.5}, "work_function_eV": 3.92, "dipole_e_Å": 0.72}], "notes_on_the_results": {"doubts": ["Another proposed path, which might be lower, came to nothing in DFT. It reacted in another way first."]}}], "other_sorts_that_were_searched": [{"sort": "scission of its C–S bond", "equation": "MeSO₃H → HO₃S* + CH₃*", "outcome": "The potential ranked it behind those above, so DFT didn't follow it."}], "rates": {"about": "Rates are by transition-state theory, from each named method's energies on r²SCAN+rVV10's structures, with a value for each temperature. The spread is the range of the methods' logarithms. rev-vdW-DF2 and optB88-vdW are close kin, so their agreement shows little. Gases are ideal, with their translation, rigid rotation, symmetry number and spin. Calculated vibrations are r²SCAN+rVV10's harmonic ones, of the whole molecule and of the surface's light atoms that it engages. A small imaginary one counts as real, and any under 50 cm⁻¹ is raised to that. Estimated vibrations come from a rule of ours, which turns a gas's rigid motions into soft vibrations and is fitted to calculated ones, so their prefactors are only typical ones. On 919 calculated states, most of them outside that fit, it misses the free energy's thermal part by 12% on average (about 13-fold in a rate at 280 °C), and by far more with bulky ligands, so it's shifted to match a like calculated state where there is one. Every site is taken to cover 0.2 nm², to match the calculated one, to ignore its neighbours and to trap each molecule that strikes it while it's empty. Desorption follows from that by detailed balance. “At once” marks a constant over kT/h, about 10¹³ s⁻¹, where this theory fails and no spread is given. A reaction's rate is how fast an unreacted site is converted for good, if that were its only reaction. A product can fall back until its by-product leaves, or until a further step uses it up, which is assumed to take a second. Only the time that a site spends unreacted is counted, so a rate can exceed that step's. A reaction with no barrier, whose product lies below the bound molecule, is taken straight from the gas, with no wait as that molecule, so its rate is an upper limit. An H atom that splits off an arriving molecule on a metal is assumed not to return. The rate includes the wait for a molecule, so it can't exceed the collisions, and methods that all reach that limit may still differ on the barrier. Tunnelling, other conformers and a weakly bound molecule's free gliding are left out, so the spread isn't the whole error. These are single steps on an ideal face, and not rates of growth.", "celsius": [150, 250, 350, 450], "gas_pressure_Pa": 10, "log10_collisions_with_a_site_per_second": [4.4, 4.4, 4.3, 4.3], "the_whole_molecule": {"vibrations": "calculated", "entropy_of_adsorption_J_per_mol_K_at_250_C_and_1_bar": -174, "desorption": {"log10_prefactor_per_second_at_250_C": 17.2, "arrhenius_activation_energy_eV_at_250_C": {"r²SCAN+rVV10": 1.18, "rev-vdW-DF2": 0.99, "optB88-vdW": 1.03}, "log10_rate_constant_per_second": {"r²SCAN+rVV10": [3.2, 5.9, 7.7, 9.0], "rev-vdW-DF2": [5.5, 7.7, 9.2, 10.3], "optB88-vdW": [5.0, 7.3, 8.9, 10.0], "spread": [2.3, 1.8, 1.5, 1.3]}}, "log10_share_of_sites_taken_if_it_did_not_react": {"r²SCAN+rVV10": [0.0, -1.5, -3.3, -4.7], "rev-vdW-DF2": [-1.1, -3.4, -4.9, -6.0], "optB88-vdW": [-0.7, -3.0, -4.6, -5.7], "spread": [1.1, 1.9, 1.6, 1.3]}}, "reactions": [{"equation": "MeSO₃H → O₃SMe* + H*, by O–H scission", "note": "No barrier was found on the path to its product, so its rate is an upper limit.", "vibrations": "calculated", "log10_chance_that_a_colliding_molecule_reacts_before_it_leaves": {"r²SCAN+rVV10": [0.0, 0.0, 0.0, 0.0], "rev-vdW-DF2": [0.0, 0.0, 0.0, 0.0], "optB88-vdW": [0.0, 0.0, 0.0, 0.0], "spread": [0.0, 0.0, 0.0, 0.0]}, "log10_rate_per_site_per_second_if_it_were_the_only_reaction": {"r²SCAN+rVV10": [4.4, 4.4, 4.3, 4.3], "rev-vdW-DF2": [4.4, 4.4, 4.3, 4.3], "optB88-vdW": [4.4, 4.4, 4.3, 4.3], "spread": [0.0, 0.0, 0.0, 0.0]}}, {"equation": "MeSO₃H → CH₃O₃S* + H*, by C–H scission", "note": "By r²SCAN+rVV10 at 450 °C its H could return within a second, so its rate holds only if that H is carried off.", "vibrations": "calculated and estimated", "over_its_transition_state_from_the_bound_molecule": {"log10_prefactor_per_second_at_250_C": 12.2, "log10_rate_constant_per_second": {"r²SCAN+rVV10": [5.8, 7.0, 7.9, 8.5], "rev-vdW-DF2": [5.6, 6.8, 7.7, 8.4], "optB88-vdW": [4.5, 5.9, 7.0, 7.7], "spread": [1.3, 1.1, 0.9, 0.8]}}, "log10_rate_per_site_per_second_if_it_were_the_only_reaction": {"r²SCAN+rVV10": [4.4, 4.3, 4.1, 3.7], "rev-vdW-DF2": [4.2, 3.4, 2.8, 2.3], "optB88-vdW": [3.7, 3.0, 2.4, 2.0], "spread": [0.7, 1.3, 1.7, 1.7]}}]}, "notes_on_the_results": {"doubts": ["The search for poses also met a reacted state (MeSO₃H → CH₃SO₃* + H*) at about -3.5 eV in r²SCAN+rVV10, below the bound molecule and every product on the surface that is given. No path to it is given, so the molecule may be held more firmly than these values and rates suggest."]}, "run_times": ["placing of the adsorbate's starts, by geometry alone: 3 s on 4 vCPUs (AMD EPYC).", "relaxations with a learned potential, and not DFT, 2 runs (73 atoms): 5 to 45 s each on one shared H100.", "anneals by molecular dynamics, and relaxations with a learned potential, and not DFT, 3 runs (73 atoms): 13 to 38 s each on one shared H100.", "search for poses with the learned potential PET-MAD-S 1.6.0 and D3 (73 atoms): 1,225 s on 16 vCPUs (AMD EPYC).", "r²SCAN+rVV10 relaxation, with the learned potential PET-MAD choosing the steps, 10 runs (64 to 73 atoms): 106 to 1,011 s each on 16 vCPUs (AMD EPYC, Intel Xeon).", "r²SCAN+rVV10 single point, with a search for lower electronic states, 9 runs (64 to 73 atoms): 558 to 1,025 s each on 16 vCPUs (AMD EPYC).", "r²SCAN+rVV10 relaxation of a molecule in the DFT code, with the learned potential PET-MAD choosing the steps (9 atoms): 20 s on 8 vCPUs (AMD EPYC).", "r²SCAN+rVV10 single point of a molecule in the DFT code, with a search for lower electronic states (9 atoms): 21 s on 8 vCPUs (AMD EPYC).", "search for the step's paths with the learned potential PET-MAD and D3(BJ), 3 runs (73 atoms): 1,501 to 2,547 s each on 16 vCPUs (AMD EPYC, Intel Xeon).", "r²SCAN+rVV10 search for saddles and their ends in the DFT code, with the learned potential PET-MAD choosing the steps, 2 runs (73 atoms): 1,196 to 7,400 s each on 16 vCPUs (AMD EPYC).", "rev-vdW-DF2 single point, with a search for lower electronic states, 5 runs (64 to 73 atoms): 269 to 485 s each on 16 vCPUs (AMD EPYC).", "optB88-vdW single point, with a search for lower electronic states, 5 runs (64 to 73 atoms): 270 to 482 s each on 16 vCPUs (AMD EPYC).", "RPBE single point, with a search for lower electronic states, 5 runs (64 to 73 atoms): 258 to 557 s each on 16 vCPUs (AMD EPYC).", "rev-vdW-DF2 single point of a molecule in the DFT code, with a search for lower electronic states (9 atoms): 22 s on 8 vCPUs (AMD EPYC).", "optB88-vdW single point of a molecule in the DFT code, with a search for lower electronic states (9 atoms): 17 s on 8 vCPUs (AMD EPYC).", "RPBE single point of a molecule in the DFT code, with a search for lower electronic states (9 atoms): 16 s on 8 vCPUs (AMD EPYC).", "rev-vdW-DF2 single points on 3 structures in the DFT code, with a search for lower electronic states (73 atoms): 1,267 s on 16 vCPUs (AMD EPYC).", "optB88-vdW single points on 3 structures in the DFT code, with a search for lower electronic states (73 atoms): 1,739 s on 16 vCPUs (AMD EPYC).", "RPBE single points on 3 structures in the DFT code, with a search for lower electronic states (73 atoms): 1,345 s on 16 vCPUs (AMD EPYC).", "r²SCAN+rVV10 force constants by finite differences in the DFT code, 2 runs (73 atoms): 2,892 to 2,896 s each on 16 vCPUs (AMD EPYC).", "r²SCAN+rVV10 force constants by finite differences in the DFT code (9 atoms): 201 s on 8 vCPUs (AMD EPYC)."]}